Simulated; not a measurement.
{"formula": "IrCu5Ga2", "space_group": "Pbam", "property": "Bader charges", "method": {"name": "r²SCAN, with Bader's analysis of the density", "program": "our DFT code", "known_error": "In our tests on over 100 crystals, our DFT code's and VASP's mean charges of an element differed by 0.01 e in the median, and by about 0.3 e at most, in perchlorates, where our DFT code's match a calculation with all the electrons."}, "notes": ["A Bader charge is not an oxidation state: in a salt it's usually smaller, and in an alloy it also counts how the atoms share the space.", "Our own script averages the atoms' charges, and gives any maximum of the density on a bond between two like atoms of a non-metal or metalloid to those atoms.", "Electrons between the atoms, as in an electride, count as an atom's unless the density has a maximum there.", "The values leave out spin–orbit coupling."], "structure": {"cell": {"a": 5.2, "b": 10.369, "c": 3.717}, "sites": [["Ir", "2a", 0, 0, 0], ["Cu", "2c", 0, 0.5, 0], ["Cu", "4g", 0.0125, 0.2566, 0], ["Cu", "4h", 0.2382, 0.6332, 0.5], ["Ga", "4h", 0.237, 0.8794, 0.5]], "relaxed_in": "r²SCAN", "starting_structure": "a calculated one from the Alexandria database"}, "values": {"mean_charges_e": {"Ir": -0.94, "Cu": 0.01, "Ga": 0.44}, "mean_basin_volumes_Å3": {"Ir": 18.3, "Cu": 11.6, "Ga": 11.9}}, "ground_state": {"method": "r²SCAN", "program": "our DFT code", "energy_above_hull_meV_per_atom": 43, "magnetic_order": "none"}, "run_times": {"this_property": ["Our DFT code, r²SCAN single point with Bader charges (16 atoms, 440 k-points): 16 s on 16 vCPUs (AMD EPYC)."]}}